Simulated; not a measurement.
{"formula": "Sr2HgSbAs", "space_group": "Cmc2_1", "property": "refractive index and optical absorption", "method": {"name": "r²SCAN with spin–orbit coupling, by independent particles, with the shift that would give HSE06's gap without the coupling, and without excitons, local fields or phonons", "program": "dft", "known_error": "In our tests it missed 15 measured gaps of compounds of Tl, Pb or Bi by 0.4 eV on average, mostly too low, and eight refractive indices were 4% too high."}, "notes": ["Each transition is smeared by 0.1 eV, which limits how well an onset is placed.", "The remaining notes are on the crystal's structure and ground state.", "The ground state's two gaps alone don't show whether spin–orbit coupling has inverted the bands."], "caution": "Some of these results are doubtful; see the notes after them.", "structure": {"cell": {"a": 4.603, "b": 16.869, "c": 7.909}, "sites": [["Sr", "4a", 0, 0.0328, 0], ["Sr", "4a", 0, 0.2173, 0.3761], ["Hg", "4a", 0, 0.4071, 0.1664], ["Sb", "4a", 0, 0.4248, 0.7898], ["As", "4a", 0, 0.1722, 0.7552]], "relaxed_in": "r²SCAN+rVV10", "starting_structure": "a calculated one from the Open Quantum Materials Database"}, "values": {"refractive_index_at_long_wavelengths": 3.63, "electronic_permittivity": 13.1, "refractive_index_at_589_nm": 3.93, "refractive_index_at_589_nm_by_polarisation": {"along a": 4.2, "along b": 3.58, "along c": 4.01}, "birefringence_at_long_wavelengths": 0.606, "birefringence_at_589_nm": 0.623, "abbe_number": null, "onset_of_direct_absorption_at_1_per_μm_eV": 0.42, "onset_above_band_gap_eV": 0.03, "onset_of_direct_absorption_at_10_per_μm_eV": 1.64, "direct_absorption_at_589_nm_per_μm": 15, "efficiency_of_an_ideal_solar_cell_0.5_μm_thick_by_direct_absorption_percent": 8.6}, "ground_state": {"method": "r²SCAN+rVV10", "program": "dft", "energy_above_hull_meV_per_atom": 3, "magnetic_order": "none"}, "notes_on_the_results": {"notes": ["Every transition is moved up by 0.23 eV, which without the coupling would make the least direct gap 0.46 eV, as in HSE06. The coupling narrows r²SCAN's least direct gap by 0.07 eV, to 0.16 eV, which the shift makes 0.39 eV. It narrows r²SCAN's band gap by 0.07 eV, and the same change turns the 0.46 eV in HSE06 into 0.39 eV.", "Some polarisation reaches 1 per μm at 0.39 eV, and at 0.74 eV all of them do, a spread of 0.35 eV. By axis, it is first reached at 0.66 eV along a, 0.39 eV along b and 0.74 eV along c.", "Up to 7 eV, the mean ε₂, smoothed by 0.1 eV, has a peak of 15 at 3.1 eV.", "Light of 589 nm lies above the direct gap, so the index there is the real part of a complex one, which we haven't tested and which can change fast with the wavelength. The mean index rises by 0.4482 from 656 to 486 nm, for an Abbe number of 6.5, which doesn't count, since the crystal absorbs at or near those wavelengths.", "Sunlight (AM1.5G) offers 67.1 mA/cm² above the band gap of 0.39 eV, of which a film 500 nm thick on a mirror, with no reflection at its front, absorbs 64.7. With only the radiative loss of a perfect absorber with that gap, a film's efficiency would be 8.6%. That is as uncertain as the absorption near the edge.", "Without the coupling, by the same functional and shift, absorption would reach 1 per μm at 0.49 eV, which is 0.03 eV above its band gap of 0.46 eV; the spread between polarisations would be 0.50 eV; at 589 nm the absorption would be 14 per μm and the index 3.93; a film's efficiency would be 12.0%.", "The shift exceeds the unshifted direct gap with the coupling, so the strength of the absorption near the edge is uncertain. The coupling could be strong enough here to have inverted the bands, which this crystal's symmetry wouldn't show. If it has, this isn't an ordinary insulator's spectrum.", "The onsets share the error of HSE06's gap. In our tests on 27 semiconductors to which it gave under 1 eV, HSE06 missed the measured gap by 0.2 eV on average.", "The remaining notes are on the crystal's structure and ground state.", "In r²SCAN+rVV10, a gap as narrow as this crystal's is often half the real one, or less."]}, "run_times": {"this_property": ["r²SCAN single point, 2 runs (10 atoms): 14 s (45 k-points) and 27 s (144 k-points) on 4 vCPUs (Intel Xeon).", "r²SCAN single point with band energies (10 atoms, 80 k-points, bands at 83 k-points): 8 s on 16 vCPUs (AMD EPYC).", "r²SCAN single point with band energies, 2 runs (10 atoms, 80 k-points): 18 s (bands at 7 k-points) and 22 s (bands at 10 k-points) on 4 vCPUs (Intel Xeon).", "HSE06 single point (10 atoms, 48 k-points): 12 s on 16 vCPUs (AMD EPYC).", "HSE06 single point with band energies (10 atoms, 48 k-points, bands at 4 k-points): 41 s on 16 vCPUs (AMD EPYC).", "r²SCAN+SOC single point with band energies (10 atoms, 48 k-points, with a search for the band edges over many further k-points): 16 s on 16 vCPUs (AMD EPYC).", "r²SCAN+SOC ground state and band symmetries (10 atoms, 144 k-points): 81 s on 16 vCPUs (AMD EPYC).", "r²SCAN+SOC single point with independent-particle optics (10 atoms, 80 k-points, 2,160-point k-mesh for the optics, 288 bands): 6.4 min on 16 vCPUs (AMD EPYC).", "r²SCAN single point with independent-particle optics (10 atoms, 80 k-points, 2,160-point k-mesh for the optics, 144 bands): 72 s on 16 vCPUs (AMD EPYC).", "r²SCAN single point with independent-particle optics (10 atoms, 144 k-points, 144 bands, k·p interpolation between the k-points): 96 s on 4 vCPUs (Intel Xeon).", "Together these used 2.9 vCPU-hours."]}}